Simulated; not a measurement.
{"formula": "Sc3Ni2Al", "space_group": "Fd-3m", "property": "relaxed structure and formation energy", "method": {"name": "r²SCAN", "program": "dft", "known_error": "On alloys and other crystals with few anions or none in our tests, it missed measured formation enthalpies by 0.05 eV per atom and volumes by 1.5% on average. Its competing phases and elements may have used any of our builds. Put on one zero, their energies agreed within 0.13 meV per atom in nine of ten, but about one magnetic run in fifty ended in another state."}, "notes": ["A learned potential took the relaxation's first steps, and DFT finished it. No distortion of lower symmetry was looked for, except any that an order of spins or orbitals brings, so the crystal may be unstable against one.", "The hull is built from a list of measured and predicted phases of these elements, in the same method. Most of those were relaxed by a learned potential and then loosely by DFT, which in a few left the potential's cell as it was.", "In our tests the cohesive energies of 22 transition metals missed by 0.4 eV per atom on average, and a compound carries its elements' errors in proportion.", "The states at the Fermi level are averaged over about 0.1 eV.", "The formation energy is relative to hcp Sc (ferromagnetic in r²SCAN, unlike the real metal; the moments lower that metal by about 40 meV per Sc atom), ferromagnetic fcc Ni and fcc Al."], "caution": "Some of these results are doubtful; see the notes after them.", "values": {"formation_energy_eV_per_atom": -0.501, "energy_above_hull_meV_per_atom": 5, "cohesive_energy_eV_per_atom": 4.66, "band_gap_eV": 0.0, "states_at_fermi_level_per_eV_per_atom": 0.69, "unenhanced_sommerfeld_coefficient_mJ_per_K2_per_mol_of_atoms": 1.62, "density_g_per_cm3": 4.61, "volume_Å3_per_atom": 16.77, "magnetic_order": "none", "dimensions_of_bonding": 3, "is_polar": false, "nearest_neighbours_Å": {"Ni–Al": 2.52, "Sc–Ni": 2.81}, "neighbours": {"Sc": "4 Ni (2 at 2.81 and 2 at 2.94 Å), 2 Al at 2.95 Å and 8 Sc (4 at 3.06 and 4 at 3.24 Å)", "Ni": "3 Al at 2.52 Å, 3 Ni at 2.70 Å and 6 Sc (3 at 2.81 and 3 at 2.94 Å) [icosahedron]", "Al": "6 Ni at 2.52 Å and 6 Sc at 2.95 Å [icosahedron]"}, "lowest_mixture_of_other_formulas": [{"formula": "Sc2Ni2Al", "space_group": "Immm", "share_of_atoms": 0.625, "formation_energy_eV_per_atom": -0.59, "structure_is_by_analogy": true}, {"formula": "Sc6Ni2Al", "space_group": "Immm", "share_of_atoms": 0.375, "formation_energy_eV_per_atom": -0.366, "structure_is_from": "Alexandria"}], "energy_above_that_mixture_meV_per_atom": 5}, "structure": {"origin_choice": 2, "cell": {"a": 11.719}, "sites": [["Sc", "48f", 0.4293, 0.125, 0.125], ["Ni", "32e", 0.2064, 0.2064, 0.2064], ["Al", "16c", 0, 0, 0]], "relaxed_in": "r²SCAN", "before_relaxation": {"source": "a guess, made by putting other elements into another crystal's structure, and relaxing or resizing it with learned potentials", "space_group": "Fd-3m", "origin_choice": 2, "cell": {"a": 11.747}, "sites": [["Sc", "48f", 0.4271, 0.125, 0.125], ["Ni", "32e", 0.2052, 0.2052, 0.2052], ["Al", "16c", 0, 0, 0]]}}, "notes_on_the_results": {"notes": ["Learned potentials relaxed some other structures of this formula and put them higher, and DFT didn't calculate them, so one may still be lower. The nearest is in space group P4/mmm, and is estimated to lie about 35 meV per atom higher.", "The relaxed crystal is itself among the listed phases, one built by analogy with a form of Mg₃Ni₂Ga.", "No lower state came from starting with parallel or opposed spins."]}, "run_times": {"relaxation_and_ground_state": ["The learned potential PET-OMat, first guess at the structure, which DFT may not use (24 atoms): 10 s on 4 vCPUs (AMD EPYC).", "r²SCAN single point, 4 runs (24 atoms): from 16 s (128 k-points, light settings) to 28 s (6×6×6 k-mesh) on 4 vCPUs (AMD EPYC), summing to 84 s.", "r²SCAN single point, 9 runs (spin-polarised, light settings): from 11 s (24 atoms, 5×5×5 k-mesh) to 40 s (48 atoms, 64 k-points) on 16 vCPUs (AMD EPYC), summing to 3.0 min.", "r²SCAN relaxation (24 atoms, 5×5×5 k-mesh, 5 steps): 10 s on 16 vCPUs (AMD EPYC).", "r²SCAN single point with band energies (24 atoms, 5×5×5 k-mesh, bands at 29 k-points): 16 s on 16 vCPUs (AMD EPYC).", "Together these used 62 vCPU-minutes."]}}